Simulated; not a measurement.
{"formula": "V2Pd3Pt", "space_group": "Pmm2", "property": "Bader charges", "method": {"name": "r²SCAN, with Bader's analysis of the density", "program": "our DFT code", "known_error": "In our tests on over 100 crystals, our DFT code's and VASP's mean charges of an element differed by 0.01 e in the median, and by about 0.3 e at most, in perchlorates, where our DFT code's match a calculation with all the electrons."}, "notes": ["Sites are numbered by element in the order of the structure's list, and are given only where an element's atoms differ by 0.05 e or more.", "A Bader charge is not an oxidation state: in a salt it's usually smaller, and in an alloy it also counts how the atoms share the space.", "Our own script averages the atoms' charges, and gives any maximum of the density on a bond between two like atoms of a non-metal or metalloid to those atoms.", "Electrons between the atoms, as in an electride, count as an atom's unless the density has a maximum there.", "The values leave out spin–orbit coupling.", "The remaining notes are on the crystal's structure and ground state.", "r²SCAN can give a metal moments that are too large, or that the real one lacks, and can choose the wrong order."], "caution": "The crystal's structure or ground state is in some doubt; see the notes after the results.", "structure": {"cell": {"a": 2.739, "b": 3.812, "c": 8.297}, "sites": [["V", "1a", 0, 0, 0], ["V", "1d", 0.5, 0.5, 0.4977], ["Pd", "1a", 0, 0, 0.3369], ["Pd", "1a", 0, 0, 0.661], ["Pd", "1d", 0.5, 0.5, 0.8314], ["Pt", "1d", 0.5, 0.5, 0.1592]], "relaxed_in": "r²SCAN", "starting_structure": "a calculated one from the Open Quantum Materials Database"}, "values": {"mean_charges_e": {"V": 1.19, "Pd": -0.52, "Pt": -0.83}, "charges_of_unlike_sites_e": {"V1": 1.22, "V2": 1.16, "Pd1": -0.48, "Pd2": -0.56, "Pd3": -0.52}, "mean_basin_volumes_Å3": {"V": 10.1, "Pd": 16.1, "Pt": 18.1}}, "ground_state": {"method": "r²SCAN", "program": "our DFT code", "energy_above_hull_meV_per_atom": 11, "magnetic_order": "antiferromagnetic"}, "notes_on_the_results": {"notes": ["The remaining notes are on the crystal's structure and ground state.", "In its magnetic order, a distortion strains the crystal by up to 0.2%, which is averaged out in the structure that is given."]}, "run_times": {"this_property": ["Our DFT code, r²SCAN single point with Bader charges (12 atoms, 486 k-points, spin-polarised): 1.8 min on 16 vCPUs (AMD EPYC)."]}}